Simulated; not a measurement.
{"formula": "V2MoRh3", "space_group": "P4/mmm", "property": "magnetic ground state among collinear orders", "method": {"name": "r²SCAN", "program": "dft", "known_error": "On metals of V to Ni other than oxides and halides in our tests, it told rightly whether a magnet has a net moment or is an antiferromagnet in 82 of 96, made strong magnets' net moments 14% too large on average, and gave moments to 13 of 22 that have no magnetic order. Its competing phases and elements may have used any of our builds. Put on one zero, their energies agreed within 0.13 meV per atom in nine of ten, but about one magnetic run in fifty ended in another state."}, "values": {"magnetic_order": "none", "kind_of_order_is_decided_in_this_method": true, "net_moment_μB_per_formula_unit": 0.0}, "structure": {"cell": {"a": 2.72, "c": 11.156}, "sites": [["V", "2g", 0, 0, 0.3373], ["Mo", "1a", 0, 0, 0], ["Rh", "1d", 0.5, 0.5, 0.5], ["Rh", "2h", 0.5, 0.5, 0.1765]], "relaxed_in": "r²SCAN", "starting_structure": "a calculated one from the Alexandria database"}, "ground_state": {"method": "r²SCAN", "program": "dft", "energy_above_hull_meV_per_atom": 35}, "notes_on_the_results": {"notes": ["Weak moments appear on a coarse mesh of k-points, but not on the finest."]}}